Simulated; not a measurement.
{"material": "R-3 Mo₃Te₄(10-11) on Pnma TiSi(210)", "family": "joints between two conductors", "design": {"substrate": "TiSi", "film": "Mo3Te4", "fit": 1}, "method": "One abrupt interface between two stoichiometric slabs in vacuum, at 0 K, with the film strained to the substrate. Indices are on the axes of each space group's standard setting. Each crystal was relaxed beforehand in r²SCAN+rVV10 in VASP. The learned potential PET-MAD ranked its faces and endings, and with D3 chose the arrangement, and but for magnetic metals and some other magnets set the film's thinning and inner displacements and each slab's far face, which DFT holds as they are. r²SCAN+rVV10 in our DFT code (PAW, 480 eV, dipole correction) relaxed up to 6 Å on each side of the interface, and the same atoms of each slab alone, for up to three pairs of endings. The values are those of the pair with the highest work of separation less the cost of its two cuts, which is the potential's less what the bare slabs gain in DFT.", "check_against_measurements": {"summary": "The works were compared with published values for 30 pairs. The 6 pairs of solid elements, whose values rest on estimated surface energies, were 0.27 J/m² off (root mean square), but the 24 of a metal on a carbide, nitride or boride, mostly measured as liquid drops and then raised by 28% (the median by which the solid metals' calculated surface energies exceed their liquids' measured surface tensions), were 1.3 J/m² too high on average, and their differences hardly beat predicting none (1.15 against 1.26 J/m²). The work functions of 41 faces, nearly all of elements, were 0.31 eV off, and 0.11 eV too low on average. Works between other compounds, and the distance, are unchecked. About a fifth of the library was added after this comparison: most of its magnets, ordered alloys and semimetals, every crystal of over 24 atoms, and those with Pr, Nd or a noble gas.", "properties": {"work of separation": {"bar": "missed, with an error in a change of 1.18 J/m², against a bar of 0.45 and 1.44 for predicting no change", "least_change_taken_as_resolved": "1.45 J/m²"}, "contact potential": {"bar": "missed, with an error in a change of 0.41 eV, against a bar of 0.30 and 0.82 for predicting no change", "least_change_taken_as_resolved": "0.45 eV"}}}, "warnings": ["Nothing tests how far the two crystals would react in time, or whether this interface could be grown. Other faces, endings or oxygen contents can give very different values."], "substrate": {"formula": "TiSi", "space_group": "Pnma", "lattice_lengths_A": [6.5, 3.627, 4.988], "face": "(210)", "cells_in_the_ending": 1, "outer_planes_before_relaxing": "Ti₂Si₂, Ti₂Si₂ at 0.7 Å, Ti₂Si₂ at 2.5 Å", "on_the_relaxed_bare_face": "each element's outermost atom lies at a depth of 0.0 Å for Si and 0.4 Å for Ti", "bare_work_function_eV": 4.48}, "film": {"formula": "Mo3Te4", "space_group": "R-3", "lattice_lengths_A": [10.278, 10.278, 11.773], "face": "(10-11)", "cells_in_the_ending": 1, "outer_planes_before_relaxing": "Te, MoTe at 0.8 Å, Te at 1.0 Å, MoTe at 2.0 Å", "on_the_relaxed_bare_face": "each element's outermost atom lies at a depth of 0.0 Å for Te and 0.9 Å for Mo", "note": "The lattice lengths are the unstrained crystal's, and the bare levels the strained film's.", "bare_work_function_eV": 4.96}, "fit": "2 cells of Mo₃Te₄(10-11) on 2 of TiSi(210), with [10-1-2] along [1-20], in 97.2 Å² and 136 atoms; the film is strained by −1.0% and −2.9% in the plane and +1.0% along its normal", "values": {"work_of_separation_J_per_m2": 1.27, "shortest_distance_across_A": 2.59, "contact_potential_eV": 0.48}, "standard_errors": {}, "definitions": {"work_of_separation_J_per_m2": "The energy to part the interface into two relaxed slabs, with the film still strained.", "shortest_distance_across_A": "The shortest distance between an atom of the substrate and one of the film.", "contact_potential_eV": "The film's work function less the substrate's, on the bare faces that join."}, "search": ["the learned potential PET-MAD, with D3's dispersion, relaxed 32 placings, and has a work of separation of 1.55 J/m² for this one", "TiSi ends, before relaxing and in one cell of its face, in Ti₂Si₂, Ti₂Si₂ at 0.7 Å, Ti₂Si₂ at 2.5 Å", "Mo₃Te₄ ends, before relaxing and in one cell of its face, in Te, MoTe at 0.8 Å, Te at 1.0 Å, MoTe at 2.0 Å"], "other_endings": [], "bonding": "shortest distance across 2.59 Å (Mo–Si, the film's atom first); contacts within 1.17 times their covalent radii and 0.7 Å of both atoms' shortest: Mo–Si 2.1 per nm² at 2.59–2.60 Å, Te–Ti 8.2 per nm² at 2.72–3.08 Å", "structure": {"cell_A": [[0.0, 9.74, 0.0], [-9.976, 0.0, 0.0], [0.0, 0.0, 38.4]], "symbols": "Si Si Ti Ti Ti Ti Si Si Si Si Ti Ti Ti Ti Si Si Si Si Ti Ti Ti Ti Si Si Si Si Ti Ti Ti Ti Si Si Si Si Ti Ti Ti Ti Si Si Si Si Ti Ti Ti Ti Si Si Si Si Ti Ti Ti Ti Si Si Si Si Ti Ti Ti Ti Si Si Si Si Ti Ti Ti Ti Si Si Si Si Ti Ti Ti Ti Si Si Te Te Mo Te Te Mo Mo Mo Mo Te Te Mo Te Te Te Te Mo Te Te Mo Mo Mo Mo Te Te Mo Te Te Te Te Mo Te Te Mo Mo Mo Mo Te Te Mo Te Te Te Te Mo Te Te Mo Mo Mo Mo Te Te Mo Te Te", "substrate_atoms": 80, "positions_from_the_learned_potential_A": [[-3.23, 6.54, 6.77], [-4.25, 1.67, 6.77], [-4.38, 8.9, 7.21], [-3.11, 4.03, 7.21], [-0.65, 6.01, 7.63], [-1.85, 1.14, 7.63], [-1.83, 8.3, 7.49], [-0.66, 3.43, 7.49], [-3.16, 9.21, 9.36], [-4.33, 4.34, 9.36], [-4.33, 1.78, 9.44], [-3.15, 6.65, 9.44], [-0.62, 8.62, 9.95], [-1.88, 3.75, 9.95], [-1.75, 1.2, 10.13], [-0.75, 6.07, 10.13], [-3.22, 2.12, 11.75], [-4.27, 6.99, 11.75], [-4.35, 4.42, 11.89], [-3.13, 9.29, 11.89], [-0.64, 1.55, 12.39], [-1.85, 6.42, 12.39], [-1.78, 3.85, 12.5], [-0.72, 8.72, 12.53], [-3.22, 4.78, 14.14], [-4.25, 9.65, 14.13], [-4.35, 7.09, 14.31], [-3.12, 2.22, 14.31], [-0.63, 4.19, 14.75], [-1.86, 9.06, 14.83], [-1.79, 6.5, 14.97], [-0.7, 1.63, 14.98], [-3.23, 7.4, 16.7], [-4.28, 2.55, 16.66], [-4.38, 9.71, 16.61], [-3.15, 4.84, 16.64], [-0.63, 6.79, 17.25], [-1.83, 1.93, 17.31], [-1.72, 9.15, 17.4], [-0.8, 4.27, 17.3], [-8.22, 6.54, 6.77], [-9.24, 1.67, 6.77], [-9.36, 8.9, 7.21], [-8.1, 4.03, 7.21], [-5.64, 6.01, 7.63], [-6.84, 1.14, 7.63], [-6.82, 8.3, 7.49], [-5.65, 3.43, 7.49], [-8.14, 9.21, 9.36], [-9.32, 4.34, 9.36], [-9.32, 1.78, 9.44], [-8.14, 6.65, 9.44], [-5.6, 8.62, 9.95], [-6.87, 3.75, 9.95], [-6.73, 1.2, 10.13], [-5.74, 6.07, 10.13], [-8.2, 2.12, 11.75], [-9.25, 6.99, 11.75], [-9.34, 4.42, 11.89], [-8.12, 9.29, 11.89], [-5.63, 1.55, 12.39], [-6.84, 6.42, 12.39], [-6.76, 3.85, 12.52], [-5.71, 8.72, 12.5], [-8.2, 4.78, 14.15], [-9.26, 9.65, 14.17], [-9.34, 7.08, 14.31], [-8.12, 2.22, 14.31], [-5.62, 4.2, 14.83], [-6.84, 9.06, 14.77], [-6.78, 6.51, 14.94], [-5.68, 1.63, 14.92], [-8.16, 7.45, 16.68], [-9.27, 2.55, 16.72], [-9.3, 9.72, 16.69], [-8.11, 4.85, 16.66], [-5.63, 6.83, 17.18], [-6.86, 1.96, 17.11], [-6.78, 9.19, 17.39], [-5.66, 4.3, 17.44], [-0.09, 8.45, 31.63], [-1.88, 2.15, 30.97], [-2.48, 9.29, 30.64], [-3.16, 6.64, 30.7], [-5.03, 0.08, 29.81], [-0.32, 0.43, 29.45], [-0.94, 7.55, 29.18], [-2.71, 1.11, 28.56], [-3.34, 8.19, 28.32], [-8.62, 8.58, 27.98], [-0.52, 1.99, 27.11], [-1.19, 9.1, 27.03], [-1.84, 6.48, 26.83], [-3.69, 0.2, 26.17], [-0.02, 8.86, 24.46], [-1.9, 2.59, 23.82], [-2.55, 9.7, 23.6], [-3.23, 7.06, 23.51], [-5.1, 0.51, 22.74], [-0.41, 0.86, 22.32], [-1.03, 7.98, 22.11], [-2.85, 1.57, 21.49], [-3.46, 8.65, 21.24], [-8.78, 9.03, 20.74], [-0.73, 2.5, 19.98], [-1.34, 9.58, 19.9], [-1.98, 6.9, 19.78], [-3.9, 0.66, 19.18], [-5.08, 3.58, 31.63], [-6.86, 7.02, 30.97], [-7.47, 4.42, 30.64], [-8.15, 1.77, 30.7], [-0.04, 4.95, 29.81], [-5.31, 5.3, 29.45], [-5.92, 2.68, 29.18], [-7.7, 5.98, 28.56], [-8.33, 3.32, 28.32], [-3.64, 3.71, 27.98], [-5.5, 6.86, 27.11], [-6.17, 4.23, 27.03], [-6.83, 1.61, 26.83], [-8.68, 5.07, 26.17], [-5.01, 3.99, 24.46], [-6.87, 7.45, 23.83], [-7.53, 4.82, 23.59], [-8.22, 2.19, 23.51], [-0.1, 5.41, 22.77], [-5.39, 5.72, 22.3], [-6.04, 3.13, 22.08], [-7.81, 6.45, 21.49], [-8.52, 3.81, 21.26], [-3.83, 4.16, 20.71], [-5.68, 7.39, 19.95], [-6.37, 4.73, 19.85], [-7.03, 2.05, 19.81], [-8.91, 5.57, 19.2]], "relaxed_positions_A": [[-3.23, 6.54, 6.77], [-4.25, 1.67, 6.77], [-4.38, 8.9, 7.21], [-3.11, 4.03, 7.21], [-0.65, 6.01, 7.63], [-1.85, 1.14, 7.63], [-1.83, 8.3, 7.49], [-0.66, 3.43, 7.49], [-3.16, 9.21, 9.36], [-4.33, 4.34, 9.36], [-4.33, 1.78, 9.44], [-3.15, 6.65, 9.44], [-0.62, 8.62, 9.95], [-1.88, 3.75, 9.95], [-1.75, 1.2, 10.13], [-0.75, 6.07, 10.13], [-3.22, 2.12, 11.75], [-4.27, 6.99, 11.75], [-4.35, 4.42, 11.89], [-3.13, 9.29, 11.89], [-0.64, 1.55, 12.39], [-1.85, 6.42, 12.39], [-1.77, 3.86, 12.52], [-0.73, 8.72, 12.54], [-3.21, 4.81, 14.14], [-4.26, 9.68, 14.13], [-4.35, 7.12, 14.32], [-3.11, 2.24, 14.31], [-0.62, 4.23, 14.78], [-1.86, 9.11, 14.85], [-1.79, 6.54, 14.98], [-0.7, 1.67, 15.0], [-3.23, 7.45, 16.72], [-4.26, 2.61, 16.67], [-4.38, 9.77, 16.62], [-3.13, 4.91, 16.65], [-0.64, 6.83, 17.28], [-1.81, 1.96, 17.35], [-1.73, 9.16, 17.43], [-0.79, 4.29, 17.32], [-8.22, 6.54, 6.77], [-9.24, 1.67, 6.77], [-9.36, 8.9, 7.21], [-8.1, 4.03, 7.21], [-5.64, 6.01, 7.63], [-6.84, 1.14, 7.63], [-6.82, 8.3, 7.49], [-5.65, 3.43, 7.49], [-8.14, 9.21, 9.36], [-9.32, 4.34, 9.36], [-9.32, 1.78, 9.44], [-8.14, 6.65, 9.44], [-5.6, 8.62, 9.95], [-6.87, 3.75, 9.95], [-6.73, 1.2, 10.13], [-5.74, 6.07, 10.13], [-8.2, 2.12, 11.75], [-9.25, 6.99, 11.75], [-9.34, 4.42, 11.89], [-8.12, 9.29, 11.89], [-5.63, 1.55, 12.39], [-6.84, 6.42, 12.39], [-6.75, 3.85, 12.53], [-5.71, 8.73, 12.51], [-8.19, 4.81, 14.15], [-9.26, 9.68, 14.16], [-9.34, 7.11, 14.32], [-8.12, 2.25, 14.33], [-5.62, 4.24, 14.83], [-6.85, 9.1, 14.77], [-6.78, 6.55, 14.96], [-5.67, 1.67, 14.93], [-8.17, 7.49, 16.69], [-9.25, 2.58, 16.74], [-9.31, 9.77, 16.69], [-8.08, 4.9, 16.67], [-5.63, 6.88, 17.23], [-6.84, 2.02, 17.15], [-6.77, 9.23, 17.39], [-5.63, 4.35, 17.45], [-0.15, 8.47, 31.73], [-1.93, 2.17, 31.08], [-2.54, 9.3, 30.75], [-3.22, 6.66, 30.81], [-5.08, 0.1, 29.92], [-0.38, 0.44, 29.55], [-0.99, 7.57, 29.28], [-2.77, 1.13, 28.67], [-3.4, 8.21, 28.43], [-8.68, 8.6, 28.09], [-0.57, 2.01, 27.22], [-1.24, 9.12, 27.14], [-1.89, 6.49, 26.93], [-3.75, 0.22, 26.28], [-0.08, 8.88, 24.57], [-1.99, 2.59, 23.9], [-2.61, 9.69, 23.68], [-3.3, 7.08, 23.58], [-5.14, 0.5, 22.8], [-0.45, 0.86, 22.4], [-1.05, 7.99, 22.18], [-2.87, 1.56, 21.55], [-3.49, 8.65, 21.28], [-8.79, 9.04, 20.85], [-0.74, 2.48, 20.08], [-1.32, 9.56, 19.95], [-1.96, 6.86, 19.89], [-3.88, 0.66, 19.22], [-5.14, 3.6, 31.73], [-6.92, 7.04, 31.08], [-7.53, 4.43, 30.75], [-8.2, 1.79, 30.81], [-0.1, 4.97, 29.92], [-5.37, 5.31, 29.55], [-5.98, 2.7, 29.28], [-7.76, 6.0, 28.67], [-8.39, 3.34, 28.43], [-3.69, 3.73, 28.09], [-5.56, 6.88, 27.22], [-6.23, 4.25, 27.14], [-6.88, 1.62, 26.93], [-8.73, 5.09, 26.28], [-5.07, 4.01, 24.57], [-6.97, 7.46, 23.92], [-7.59, 4.82, 23.69], [-8.27, 2.21, 23.6], [-0.15, 5.4, 22.84], [-5.44, 5.72, 22.39], [-6.08, 3.13, 22.17], [-7.86, 6.45, 21.56], [-8.53, 3.8, 21.31], [-3.85, 4.16, 20.83], [-5.7, 7.36, 20.07], [-6.37, 4.7, 19.91], [-6.99, 2.01, 19.88], [-8.89, 5.56, 19.24]], "largest_force_eV_per_A": 0.04}, "run_times": ["structure search with the learned potential PET-MAD and D3 (136 atoms): 237 s on 16 vCPUs (AMD EPYC).", "r²SCAN+rVV10 relaxation of a slab in our DFT code, 3 runs (56 to 136 atoms): 86 to 293 s each on 16 vCPUs (Intel Xeon).", "r²SCAN+rVV10 single point of a slab in our DFT code, 3 runs (56 to 136 atoms): 67 to 639 s each on 16 vCPUs (Intel Xeon)."]}